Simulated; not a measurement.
{"formula": "MnSO4·5H2O", "space_group": "P-1", "property": "magnetic ordering temperature, exchange couplings and magnons", "method": {"name": "r²SCAN+U+rVV10 (U = 1.7 eV on Mn) fit to collinear orders' energies, with a classical Monte Carlo", "program": "The DFT code and UppASD 6.0.2", "known_error": "On oxides and fluorides with a U it was mostly too low, and came within a quarter of the measured ordering temperature for 7 of 9 in our first test but only 1 of 11 in a second, where it gave 0.1 to 2 times the measured one, and it was far too high for a ferromagnetic iodide."}, "notes": ["These values belong to the calculated collinear order, which may well not be the real one, and another order would have others.", "The couplings are from the energies of collinear orders, with the relaxed crystal held. 16 runs were made, in cells of up to 84 atoms. The k-meshes have 16 to 32 points.", "The Curie–Weiss temperature is much rougher than an ordering temperature, and can have the wrong sign where couplings compete.", "With the same couplings, quantum spins S would have mean-field and Curie–Weiss temperatures (S + 1)/S times as large as these classical ones.", "With a U the couplings and magnons may still be too strong. Classical spins order too low, which can hide that in the temperature.", "An element's sites are numbered as they come in the structure.", "The remaining notes are on the crystal's structure and ground state.", "In our tests on oxides of divalent Mn or Ni, the gap in r²SCAN with a U was mostly too narrow, by up to 1.8 eV.", "r²SCAN+U+rVV10 can choose the wrong magnetic order, or give one to a crystal that really has none."], "caution": "Some of these results are doubtful; see the notes after them.", "values": {"curie_temperature_K": null}, "structure": {"cell": {"a": 6.11, "b": 6.227, "c": 10.504, "alpha": 75.79, "beta": 82.08, "gamma": 70.4}, "sites": [["Mn", "1a", 0, 0, 0], ["Mn", "1g", 0, 0.5, 0.5], ["H", "2i", 0.0956, 0.33, 0.1046], ["H", "2i", 0.1365, 0.1398, 0.7097], ["H", "2i", 0.1774, 0.6201, 0.8754], ["H", "2i", 0.2236, 0.8036, 0.5139], ["H", "2i", 0.2551, 0.9317, 0.2964], ["H", "2i", 0.2672, 0.6126, 0.6466], ["H", "2i", 0.28, 0.12, 0.3625], ["H", "2i", 0.3693, 0.1408, 0.628], ["H", "2i", 0.3769, 0.1649, 0.8685], ["H", "2i", 0.4543, 0.8879, 0.8882], ["S", "2i", 0.3482, 0.531, 0.2122], ["O", "2i", 0.0313, 0.7295, 0.902], ["O", "2i", 0.156, 0.6969, 0.5791], ["O", "2i", 0.1758, 0.7679, 0.1776], ["O", "2i", 0.2011, 0.1771, 0.6206], ["O", "2i", 0.291, 0.4207, 0.3492], ["O", "2i", 0.324, 0.0278, 0.8981], ["O", "2i", 0.3308, 0.9526, 0.366], ["O", "2i", 0.3443, 0.3864, 0.1211], ["O", "2i", 0.4169, 0.4434, 0.7952]], "relaxed_in": "r²SCAN+U+rVV10 (U = 1.7 eV on Mn)", "starting_structure": "a measured one from the Crystallography Open Database"}, "ground_state": {"method": "r²SCAN+U+rVV10", "program": "dft", "energy_above_hull_meV_per_atom": 0, "magnetic_order": "ferromagnetic", "kind_of_order_is_decided_in_this_method": false}, "notes_on_the_results": {"notes": ["The fit is too poor for any of the figures below to be given as a value. Such a misfit comes from couplings of more than two spins, from orbitals that are filled differently in different orders, or from longer couplings than could be fitted.", "They are fitted to E = −Σ J e·e over pairs of unit vectors, so a positive J favours parallel spins. There are 7 couplings, out to 7.1 Å, which take in those of longer bonds. Of the couplings, 3 are too small to tell from none, and taken as none. The fit misses the energies by 0.01 meV per spin, where those energies span 0.11 meV per spin. The spins are Mn1 5.0 and Mn2 5.0 μB, by the orders' net moments.", "The chief couplings in meV, each with the first atom's number of such neighbours: Mn1–Mn2 +0.01 (2 at 5.41 Å); Mn1–Mn1 +0.02 (2 at 6.11 Å), −0.04 (2 at 7.11 Å); Mn2–Mn2 −0.04 (2 at 6.23 Å).", "All of one atom's couplings add up to: Mn1 0.00, Mn2 −0.06 meV.", "Cooled in UppASD, the model ends in another collinear order, 0.08 meV per spin below this order. In that state the Mn2–Mn2 pairs at 6.23 Å that are parallel in this order have a mean cosine of −1.00, and the Mn1–Mn1 pairs at 7.11 Å that are parallel in this order have a mean cosine of −1.00.", "In a classical Monte Carlo (UppASD) the cooled state orders at 0.32 K, against 0.49 K in mean field. That state isn't the collinear order that was calculated. The Curie–Weiss temperature is −0.12 K.", "The remaining notes are on the crystal's structure and ground state.", "The magnetic order is undecided, since the lowest states are too close to rank with confidence.", "The gap depends on the order: in r²SCAN+U+rVV10 and on the same k-points, another state, with opposed spins and no net moment, has a gap that is 0.18 eV wider."]}, "run_times": {"this_property": ["r²SCAN+U+rVV10 single point, 16 runs (spin-polarised): from 12 s (42 atoms, 32 k-points) to 31 s (84 atoms, 16 k-points) on 16 vCPUs (AMD EPYC), summing to 5.7 min.", "UppASD, classical Heisenberg Monte Carlo temperature scan with the model's ground state (2 spins and 5 couplings per cell, supercells of some thousands of spins): 22 s on 16 vCPUs (Intel Xeon).", "Together these used 96 vCPU-minutes."]}}